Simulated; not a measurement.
{"formula": "EuIr4In2Ge4", "space_group": "I-42m", "property": "lattice thermal conductivity", "of": {"temperature_K": 600}, "method": {"name": "the phonons' Boltzmann equation with three-phonon, four-phonon and isotope scattering but none by electrons or spins, and wave-like tunnelling between branches, on forces from r²SCAN", "program": "The DFT code, phono3py 4.13 and FourPhonon 1.3, with our own scripts for the force constants", "known_error": "In our test of r²SCAN near 300 K on 44 crystals that are bonded in three dimensions, it lay typically 13% above single crystals' measured values and 50% above polycrystals', and one in ten was off by a factor of 2. None of those was a metal or a magnet, or held hydrogen."}, "notes": ["The crystal is taken as perfectly ordered, and any mixing of its elements on one kind of site, as in a solid solution, would usually lower the conductivity, and greatly if their masses differ widely.", "The conductivity is a mean over directions, for the perfect lattice as it is at 0 K, whether or not that survives to this temperature.", "The force constants were fitted to the forces in 62 randomly displaced supercells, without the long-range forces of Born charges, which need a gap.", "The forces are those of the antiferromagnetic state that was calculated, at 0 K. Heat that the spins carry is left out, and so is their scattering of phonons. That scattering would lower the lattice's part, above all where the spins are disordered.", "In r²SCAN the crystal has no gap, or one of under 0.1 eV. Heat that electrons carry, which is most of a good metal's, is left out, and so is their scattering of phonons. In our test, InAs, InSb and black phosphorus, whose calculated gaps are under 0.1 eV, came within 13% of their measured conductivities. Cu, TiC and θ-TaN came within 15% of the lattice's part in published calculations that have that scattering, but W was 4 times as high. Al was about 2 to 3.5 times as high as published even without it. TiN, HfN, TaC and NbC, which were checked for their high values, were 4 to 9 times as high as published lattice parts.", "The strongest bonds set the cubic forces' share, which says little of a loosely held atom.", "The carriers' medians are weighted by the heat that each mode carries, and that of the free path needn't be the product of the other two. These medians follow whichever modes still carry the heat, so more scattering can raise them.", "Branches are counted from the lowest at each wavevector.", "The phonons' mesh has 686 wavevectors, and a listed mode's share of the heat is that of all its equivalent wavevectors together. The modes nearest Γ also stand for the longer waves that the mesh misses, so their shares, and those of the lowest frequencies, depend on the mesh.", "Tunnelling between branches is in the conductivity, and is left out of the shares of the heat and of the medians.", "The heat capacity and the diffusivity too are the vibrations' alone.", "The supercells' electrons are smeared by 0.2 eV, which weakens any anomaly that comes from the Fermi surface.", "Wavevectors q are in the reciprocal axes of the conventional cell.", "The values leave out spin–orbit coupling.", "The remaining notes are on the crystal's structure and ground state.", "r²SCAN puts Eu's filled 4f levels too high, which narrows the gap of a compound of divalent Eu or closes it, and its volume can be 5% too small.", "In an intermetallic compound, boride, carbide or silicide of a transition metal, the gap in r²SCAN can be too wide as well as too narrow.", "r²SCAN can choose the wrong magnetic order, or give one to a crystal that really has none."], "structure": {"cell": {"a": 6.941, "c": 8.714}, "sites": [["Eu", "2a", 0, 0, 0], ["Ir", "8i", 0.1592, 0.1592, 0.3978], ["In", "4c", 0, 0.5, 0], ["Ge", "8i", 0.1817, 0.1817, 0.694]], "relaxed_in": "r²SCAN", "starting_structure": "a calculated one from the Materials Project"}, "values": {"conductivity_W_per_m_K": 1.8, "conductivity_by_axis_W_per_m_K": {"a": 1.8, "b": 1.8, "c": 1.8}, "isotopically_pure_conductivity_W_per_m_K": 1.8, "conductivity_in_100_nm_grains_W_per_m_K": 1.4, "conductivity_by_axis_within_one_100_nm_grain_W_per_m_K": {"a": 1.4, "b": 1.4, "c": 1.3}, "frequency_below_which_heat_is_carried_in_100_nm_grains_cm-1": {"50%": 49, "90%": 111}, "percent_of_heat_by_the_lowest_three_branches_in_100_nm_grains": 74, "lattice_thermal_diffusivity_mm2_per_s": 0.84, "isochoric_heat_capacity_MJ_per_m3_K": 2.14, "heat_carriers": {"median_free_path_nm": 27, "median_speed_km_per_s": 2.4, "median_lifetime_ps": 9.2, "percent_of_heat_capacity_that_carries_half_the_heat": 0.5}, "frequency_below_which_heat_is_carried_cm-1": {"50%": 42, "90%": 96}, "percent_of_heat_by_frequency_cm-1": {"0 to 20": 11, "20 to 40": 31, "40 to 60": 33, "60 to 80": 12, "80 to 100": 3, "100 to 120": 3, "120 to 140": 2, "over 140": 4}, "percent_of_heat_by_branch": {"1": 25, "2": 31, "3": 25, "4": 2, "5": 2, "6": 2, "7 to 33": 14}, "modes_that_carry_the_most_heat": [{"branch": 3, "at": "q = (1/7, 0, 1/7)", "equivalent_wavevectors": 8, "frequency_cm-1": 42, "speed_km_per_s": 4.4, "lifetime_ps": 14, "percent_of_heat": 6.4}, {"branch": 2, "at": "q = (1/7, 0, 0)", "equivalent_wavevectors": 4, "frequency_cm-1": 20, "speed_km_per_s": 2.8, "lifetime_ps": 44, "percent_of_heat": 5.0}, {"branch": 3, "at": "q = (0, 0, 1/7)", "equivalent_wavevectors": 2, "frequency_cm-1": 25, "speed_km_per_s": 4.5, "lifetime_ps": 43, "percent_of_heat": 4.5}, {"branch": 3, "at": "q = (1/7, 0, 0)", "equivalent_wavevectors": 4, "frequency_cm-1": 32, "speed_km_per_s": 4.6, "lifetime_ps": 14, "percent_of_heat": 4.4}, {"branch": 3, "at": "q = (1/7, 1/7, 1/7)", "equivalent_wavevectors": 8, "frequency_cm-1": 50, "speed_km_per_s": 4.0, "lifetime_ps": 9.5, "percent_of_heat": 3.2}, {"branch": 2, "at": "q = (1/7, 0, 1/7)", "equivalent_wavevectors": 8, "frequency_cm-1": 22, "speed_km_per_s": 2.5, "lifetime_ps": 21, "percent_of_heat": 2.9}, {"branch": 1, "at": "q = (1/7, 0, 1/7)", "equivalent_wavevectors": 8, "frequency_cm-1": 21, "speed_km_per_s": 2.4, "lifetime_ps": 20, "percent_of_heat": 2.7}, {"branch": 2, "at": "q = (0, 0, 1/7)", "equivalent_wavevectors": 2, "frequency_cm-1": 16, "speed_km_per_s": 2.8, "lifetime_ps": 52, "percent_of_heat": 2.2}], "heat_capacity_weighted_anharmonic_linewidth_percent_of_frequency": 4.0, "cubic_forces_at_classical_thermal_displacements_percent_of_harmonic": 23, "four_phonon_percent_of_heat_carrying_phonons_scattering": 9, "tunnelling_percent_of_conductivity": 12}, "ground_state": {"method": "r²SCAN", "program": "dft", "energy_above_hull_meV_per_atom": 0, "magnetic_order": "antiferromagnetic"}, "notes_on_the_results": {"notes": ["The conductivity would be 9% higher without four-phonon scattering, and unchanged in the relaxation-time approximation.", "Our own correction for the longest sound waves, which phono3py's mesh samples poorly, gives 14% of the conductivity.", "The grains' walls are taken to scatter every phonon. The conductivity in grains includes 0.22 W/(m K) of tunnelling, which was calculated again with the walls' scattering added to the modes' widths. The values by axis within one grain include tunnelling.", "Tunnelling isn't calculated again for the mean values without four-phonon scattering and with one isotope of each element, but is held at 0.22 W/(m K).", "By the fitted force constants, the lowest optical mode at Γ is 64 cm⁻¹, moving the atoms mostly perpendicular to c, with 62% of its kinetic energy on Eu, 18% on Ir and 16% on In; and the lowest mode of the waves that double the cell, at q = (1/2, 0, 1/2), is 56 cm⁻¹, moving the atoms mostly perpendicular to c, with 44% of its kinetic energy on Eu, 29% on In and 20% on Ir. A mode can be low because its atoms are heavy, so these shares needn't show which atom is held most loosely.", "A separate calculation of its harmonic spectrum, by frozen waves, found no imaginary mode at its own wavevectors."]}, "run_times": {"this_property": ["Drawing of randomly displaced supercells: 2 s on 4 vCPUs (AMD EPYC).", "r²SCAN single point, 26 runs (spin-polarised): from 2.3 min (66 atoms, 18 k-points) to 10 min (110 atoms, 12 k-points) on 16 vCPUs, summing to 2.2 h.", "r²SCAN single point, 38 runs (spin-polarised): from 6 s (66 atoms, 18 k-points) to 14 s (110 atoms, 20 k-points) on one H100 GPU, summing to 5.4 min.", "r²SCAN single point, 2 runs (110 atoms, spin-polarised): 4.7 min (20 k-points) and 5.3 min (18 k-points) on 32 vCPUs (AMD EPYC).", "phono3py and FourPhonon, phonon Boltzmann transport with three-phonon scattering and randomly sampled four-phonon processes, after a fit of force constants to given forces (11 atoms, 686 three-phonon q-points): 2.1 min on 16 vCPUs (Intel Xeon).", "Together these used 42 vCPU-hours and 5.4 min of an H100."]}}